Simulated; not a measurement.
{"material": "A free film of monoclinic (P2₁/c) HfO2 with (111) faces, 6 layers of cations thick, at its crystal's own lattice, bare, doped with 1 × (1 Al for Hf and 1 interstitial H) in the cell", "series": ["A free film of HfO2, 6 layers of cations thick, with 4 in each, at its crystal's own lattice, doped with 1 × (1 Al for Hf and 1 interstitial H) in the cell. What changes is the phase and its face.", "A free film of monoclinic (P2₁/c) HfO2 with (111) faces, 6 layers of cations thick, at its crystal's own lattice, bare, doped with 1 × (a dopant's neutral group) in the cell. What changes is the dopant.", "A free film of a compound in the phase monoclinic (P2₁/c) with (111) faces, 6 layers of cations thick, at its crystal's own lattice, bare, doped with 1 × (1 Al for the host's cation and 1 interstitial H) in the cell. What changes is the compound."], "method": "Plane-wave PAW DFT in VASP 6.6.1, with static nuclei and a 600 eV cutoff, on a neutral periodic film of Hf23AlO48H with 14 Å of vacuum and a dipole correction. It was cut from the crystal's r²SCAN+rVV10 structure (indexed on a cell of 5.087, 5.183 and 5.249 Å at 90.0°, 99.3° and 90.0°), with a face of 7.262 × 7.377 Å at 114.9°. Energies are on a 1×2 k-mesh that is shifted off Γ. Levels are on a 2×2 one with Γ, which can miss a band's edge, and so are HSE06's energies, as differences from r²SCAN+rVV10's. One-shot HSE06 is HSE06's energy and levels on r²SCAN+rVV10's orbitals, without self-consistency. There is no vibrational energy, substrate or electrode. The cell has 24 cation sites, 4 in each layer, so the dopants aren't dilute. At each depth the learned potential PET-MAD, with an electrostatic term of ours, searched their sites and surroundings, from the undoped film's r²SCAN+rVV10 structure. The dopants stay in the named layers of cations, or for an anion beside them, and anything that only balances their charge may lie about a layer further. The middle is only 2 layers under a face's, so it isn't the bulk. It is both central layers, which dopants may share, so the sign of the vacuum's step there can depend on which the search took. r²SCAN+rVV10 relaxed the lowest few, with every atom free and steps from PET-MAD, and the other functionals' values are single points on the lowest that keeps the phase, or failing that the lowest. For the solution energy the undoped film takes up 1 cation of corundum and 0.5 H2O and gives off 1 cation of monoclinic HfO2, with molecules as free ones at 0 K. By our own mark, a doped film keeps its phase if the bonds of the half of its cations that lie furthest from the dopants are, as vectors, within 0.16 Å of the undoped film's on average.", "known_errors": ["r²SCAN+rVV10's segregation energies, against 4 estimated from annealed surfaces (Y in ZrO2 and Al2O3, Ca in MgO and Mg in Al2O3): 143% off on average (our mark is 50%), and 3 are too large in size; 4 of 4 have the right sign. This missed our marks. Their trends across dopants, and the solution energies, are unchecked.", "The crystals' ionisation energies in HSE06, one-shot or self-consistent, against 9 from photoemission on oxides and GaN: 7% off on average (our mark is 10%), and 3 are too large in size; the changes between them are 71% off (mark 50%), and 24 of 27 go the right way. This missed our marks.", "A search with twice the effort, from another seed, found a lower form, by over 0.05 eV a cell, in 3 of 35 of the dopants' depths that keep their phase. The largest gain was 1.05 eV a cell, or 70% of their mean solution energy.", "In PBEsol, Quantum ESPRESSO's energies for each area differ from VASP's by 1.1% on average, in 82 of our bare films.", "On average over the 348 of our bare HfO2 films that had both, one-shot HSE06 differs from self-consistent HSE06 by 0.3% in the energy for each area, +0.05 eV (+0.6%) in the ionisation energy and +0.13 eV (+2.5%) in the gap.", "Another code, our DFT code, with its own PAW files, puts the polar, antipolar and tetragonal crystals' r²SCAN+rVV10 energies over the monoclinic's within 2.1 meV per cation of VASP's, and within 3.5%.", "A dopant's own empty level may be further off. One-shot gaps are wider than self-consistent ones by 10% in TiO2, 32% in CeO2, and within 5% of them in our other compounds that had both.", "A doped film often has several nearly tied forms, and which is lowest can change the vacuum's step by 1 eV, or as much as its whole size."], "thickness_at_the_crystal's_density_nm": 1.69, "segregation_energy_eV_per_Al": {"about": "The film's energy with the dopants there, over that with them in its middle.", "in the top layer": {"r²SCAN+rVV10": -1.118, "r²SCAN": -1.09, "PBEsol": -0.996, "LDA": -1.005, "one-shot HSE06": -1.127, "methods_agree_on_the_sign": "yes"}, "in the second layer": {"r²SCAN+rVV10": -0.181, "r²SCAN": -0.199, "PBEsol": -0.157, "LDA": -0.255, "one-shot HSE06": -0.298, "methods_agree_on_the_sign": "yes"}}, "about_the_edges": "Against the vacuum beside each face. The film's own edges are its last filled and first empty levels, wherever in the film they lie.", "the_undoped_film's_own_edges_eV": {"r²SCAN+rVV10": {"top": {"ionisation_energy": 7.18, "electron_affinity": 2.7}, "bottom": {"ionisation_energy": 7.18, "electron_affinity": 2.7}, "gap": 4.48}, "one-shot HSE06": {"top": {"ionisation_energy": 7.93, "electron_affinity": 2.24}, "bottom": {"ionisation_energy": 7.93, "electron_affinity": 2.24}, "gap": 5.69}}, "about_the_sites": "Coordinations are Hoppe's effective ones, with their weighted bond lengths, and charges are Bader's.", "with_the_dopants": {"in the top layer": {"search": "PET-MAD relaxed 662 starts, of which 0 left the phase, and r²SCAN+rVV10 relaxed 3. Of PET-MAD's starts, 3 came from the forms that like dopants or hosts take. The others ended +0.08 and +0.09 eV from this one.", "r²SCAN+rVV10_change_in_the_bonds_far_from_them_A": 0.01, "that_change_in_each_layer_from_the_top_A": [0.32, 0.08, 0.01, 0.01, 0.01, 0.0], "solution_energy_eV_per_Al": {"r²SCAN+rVV10": -0.083, "r²SCAN": -0.052, "PBEsol": 0.002, "LDA": -0.023, "one-shot HSE06": 0.023, "methods_agree_on_the_sign": "too close to tell"}, "change_from_the_undoped_film_in_the_top's_vacuum_over_the_bottom's_eV": {"r²SCAN+rVV10": -0.53, "r²SCAN": -0.53, "PBEsol": -0.53, "LDA": -0.56}, "the_film's_own_edges_eV": {"r²SCAN+rVV10": {"top": {"ionisation_energy": 6.65, "electron_affinity": 2.18}, "bottom": {"ionisation_energy": 7.18, "electron_affinity": 2.71}, "gap": 4.47}, "one-shot HSE06": {"top": {"ionisation_energy": 7.4, "electron_affinity": 1.71}, "bottom": {"ionisation_energy": 7.93, "electron_affinity": 2.24}, "gap": 5.69}}, "r²SCAN+rVV10_sites": [{"what": "Al", "depth_under_the_top_layer_A": 0.37, "coordination": 4.8, "bond_A": 1.889, "bader_charge_e": 2.5}, {"what": "H", "depth_under_the_top_layer_A": -1.88, "distances_to_those_before_A": [2.62]}]}, "in the second layer": {"search": "PET-MAD relaxed 623 starts, of which 0 left the phase, and r²SCAN+rVV10 relaxed 3. Of PET-MAD's starts, 3 came from the forms that like dopants or hosts take. The others ended +0.06 and +0.13 eV from this one.", "r²SCAN+rVV10_change_in_the_bonds_far_from_them_A": 0.04, "that_change_in_each_layer_from_the_top_A": [0.11, 0.55, 0.14, 0.06, 0.03, 0.02], "solution_energy_eV_per_Al": {"r²SCAN+rVV10": 0.854, "r²SCAN": 0.839, "PBEsol": 0.841, "LDA": 0.727, "one-shot HSE06": 0.853, "methods_agree_on_the_sign": "yes"}, "change_from_the_undoped_film_in_the_top's_vacuum_over_the_bottom's_eV": {"r²SCAN+rVV10": -0.02, "r²SCAN": -0.01, "PBEsol": 0.0, "LDA": 0.01}, "the_film's_own_edges_eV": {"r²SCAN+rVV10": {"top": {"ionisation_energy": 7.16, "electron_affinity": 2.56}, "bottom": {"ionisation_energy": 7.18, "electron_affinity": 2.57}, "gap": 4.6}, "one-shot HSE06": {"top": {"ionisation_energy": 7.91, "electron_affinity": 2.09}, "bottom": {"ionisation_energy": 7.93, "electron_affinity": 2.1}, "gap": 5.83}}, "r²SCAN+rVV10_sites": [{"what": "Al", "depth_under_the_top_layer_A": 3.0, "coordination": 4.0, "bond_A": 1.783, "bader_charge_e": 2.48}, {"what": "H", "depth_under_the_top_layer_A": 0.86, "distances_to_those_before_A": [2.54]}]}, "in the middle": {"search": "PET-MAD relaxed 575 starts, of which 0 left the phase, and r²SCAN+rVV10 relaxed 3. Of PET-MAD's starts, 3 came from the forms that like dopants or hosts take. The others ended +0.07 and +0.09 eV from this one.", "r²SCAN+rVV10_change_in_the_bonds_far_from_them_A": 0.04, "that_change_in_each_layer_from_the_top_A": [0.04, 0.06, 0.14, 0.21, 0.04, 0.01], "solution_energy_eV_per_Al": {"r²SCAN+rVV10": 1.034, "r²SCAN": 1.038, "PBEsol": 0.998, "LDA": 0.982, "one-shot HSE06": 1.151, "methods_agree_on_the_sign": "yes"}, "change_from_the_undoped_film_in_the_top's_vacuum_over_the_bottom's_eV": {"r²SCAN+rVV10": 0.2, "r²SCAN": 0.2, "PBEsol": 0.18, "LDA": 0.18}, "the_film's_own_edges_eV": {"r²SCAN+rVV10": {"top": {"ionisation_energy": 7.16, "electron_affinity": 2.75}, "bottom": {"ionisation_energy": 6.97, "electron_affinity": 2.56}, "gap": 4.41}, "one-shot HSE06": {"top": {"ionisation_energy": 7.91, "electron_affinity": 2.29}, "bottom": {"ionisation_energy": 7.72, "electron_affinity": 2.09}, "gap": 5.62}}, "r²SCAN+rVV10_sites": [{"what": "Al", "depth_under_the_top_layer_A": 8.69, "coordination": 5.7, "bond_A": 1.945, "bader_charge_e": 2.52}, {"what": "H", "depth_under_the_top_layer_A": 8.33, "distances_to_those_before_A": [2.25]}]}}, "r²SCAN+rVV10_structure_with_the_dopants_in_the_top_layer": {"cell_A": [[7.262, 0.0, 0.0], [-3.105, 6.691, 0.0], [0.0, 0.0, 31.0]], "fractional_positions": {"H": "0.0398 0.6783 0.7738", "O": "0.5226 0.6832 0.7517; 0.9425 0.6259 0.7508; 0.1464 0.3364 0.7402; 0.5979 0.1884 0.7349; 0.8179 0.9770 0.7002; 0.2084 0.8726 0.6968; 0.7646 0.5324 0.6852; 0.4084 0.6192 0.6754; 0.3304 0.2524 0.6634; 0.9743 0.3455 0.6560; 0.5421 0.0045 0.6487; 0.9461 0.8411 0.6393; 0.1739 0.6724 0.6081; 0.5716 0.5109 0.6014; 0.1215 0.1655 0.5949; 0.7837 0.2689 0.5863; 0.6897 0.8988 0.5731; 0.3512 0.0098 0.5648; 0.8971 0.6580 0.5563; 0.2965 0.4981 0.5503; 0.5380 0.3315 0.5172; 0.9357 0.1675 0.5111; 0.4853 0.8220 0.5043; 0.1448 0.9285 0.4957; 0.0527 0.5580 0.4820; 0.7136 0.6662 0.4731; 0.2621 0.3178 0.4660; 0.6608 0.1568 0.4600; 0.9028 0.9900 0.4267; 0.3004 0.8296 0.4214; 0.8481 0.4792 0.4126; 0.5050 0.5870 0.4047; 0.4197 0.2213 0.3906; 0.0781 0.3260 0.3822; 0.6244 0.9715 0.3758; 0.0248 0.8142 0.3694; 0.2610 0.6514 0.3356; 0.6634 0.4996 0.3295; 0.2122 0.1384 0.3223; 0.8573 0.2386 0.3158; 0.8017 0.8804 0.2996; 0.4451 0.9851 0.2947; 0.9811 0.6087 0.2797; 0.3788 0.4741 0.2780; 0.6078 0.3025 0.2432; 0.0323 0.1763 0.2371; 0.5846 0.7986 0.2348; 0.2307 0.9018 0.2262", "Hf": "0.4308 0.4239 0.7197; 0.8931 0.3483 0.7193; 0.4992 0.8855 0.7120; 0.2642 0.9925 0.6314; 0.8233 0.0510 0.6277; 0.2875 0.4574 0.6214; 0.8492 0.5285 0.6190; 0.6193 0.6422 0.5387; 0.1844 0.7167 0.5369; 0.6510 0.1146 0.5319; 0.2146 0.1870 0.5289; 0.9835 0.3007 0.4483; 0.5484 0.3744 0.4456; 0.0136 0.7708 0.4408; 0.5792 0.8453 0.4385; 0.3477 0.9607 0.3589; 0.9099 0.0306 0.3552; 0.3725 0.4323 0.3497; 0.9420 0.5048 0.3460; 0.6975 0.6055 0.2674; 0.2924 0.7192 0.2647; 0.7546 0.0928 0.2590; 0.2912 0.1548 0.2569", "Al": "0.9345 0.7928 0.7013"}}, "run_times": ["a crystal's r²SCAN+rVV10 relaxation in VASP, with steps from PET-MAD (12 atoms): 473 s on 16 vCPUs (AMD EPYC).", "a search of the faces with the learned potential PET-MAD, 2 runs (72 atoms): 221 to 235 s each on 16 vCPUs (Intel Xeon).", "a film's r²SCAN+rVV10 relaxation in VASP, with steps from PET-MAD, 10 runs (72 to 73 atoms): 1,085 to 2,122 s each on 16 vCPUs (AMD EPYC, Intel Xeon).", "a search of the dopants' sites with the learned potential PET-MAD, 12 runs (73 atoms): 211 to 1,234 s each on 32 vCPUs (AMD EPYC, Intel Xeon).", "a search of the dopants' sites with the learned potential PET-MAD, 3 runs (73 atoms): 72 to 119 s each on 8 vCPUs (AMD EPYC, Intel Xeon).", "a film's single points in VASP, in r²SCAN+rVV10, r²SCAN, PBEsol and the LDA, with Bader's charges by critic2, 4 runs (72 to 73 atoms): 1,295 to 2,773 s each on 16 vCPUs (AMD EPYC, Intel Xeon).", "a film's one-shot HSE06 single point in VASP, after one in r²SCAN+rVV10, 4 runs (72 to 73 atoms): 1,149 to 1,487 s each on 32 vCPUs (AMD EPYC, Intel Xeon).", "a crystal's single points in VASP, in r²SCAN+rVV10, r²SCAN, PBEsol and the LDA, with Bader's charges by critic2, 2 runs (10 to 12 atoms): 283 to 330 s each on 8 vCPUs (AMD EPYC).", "a crystal's one-shot HSE06 single point in VASP, after one in r²SCAN+rVV10, 3 runs (10 to 12 atoms): 135 to 345 s each on 8 vCPUs (AMD EPYC).", "a crystal's r²SCAN+rVV10 relaxation in VASP, with steps from PET-MAD (10 atoms): 385 s on 8 vCPUs (AMD EPYC).", "a crystal's single points in VASP, in r²SCAN+rVV10, r²SCAN, PBEsol and the LDA, with Bader's charges by critic2 (12 atoms): 176 s on 16 vCPUs (AMD EPYC).", "a molecule's r²SCAN+rVV10 relaxation in VASP, and its single points in the other functionals (3 atoms): 457 s on 16 vCPUs (AMD EPYC)."]}